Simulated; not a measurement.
{"reaction": "Si(NH2)2(NMe2)2 → Si(NH2)(NMe2)2 + NH2", "what": "Loss of NH2 from diaminobis(dimethylamino)silane as a radical, in the gas", "ligands": {"NH2": "amido", "NMe2": "dimethylamido"}, "about": "Each species is calculated as one uncharged molecule in vacuum, in its lowest form found, whatever its form in a real solid, liquid or vapour. Molecules are chosen to fill series, and some have never been made.", "series": ["Loss of NH2 from M(NH2)2(NMe2)2 as a radical, in the gas", "Loss of X from Si(NMe2)2X2 as a radical, in the gas", "Loss of NH2 from Si(NH2)2Z2 as a radical, in the gas", "Loss of NH2 from Si(NH2)ₙ(NMe2)₄₋ₙ as a radical, in the gas"], "method": {"program": "The DFT code, in Gaussian basis sets, with all electrons and scalar relativity (X2C).", "structures": "Shapes, conformers and spins were searched with the learned potential OrbMol-v2. The lowest few of each spin were then relaxed in PBE0-D3(BJ), which also gave the harmonic vibrations. That used x2c-TZVPPall on C and H, and the energies' basis on other atoms.", "energies": "Single points on those structures, each with a search for lower electronic states, in x2c-TZVPPall (quadruple zeta from K on) with added diffuse functions, and with no counterpoise correction. Open shells are unrestricted, and so is a singlet where that lowers it. Each species has the spin that is lowest in ωB97M-V, which is the main method. ωB97M(2) is a double hybrid.", "CCSD(T)": "On restricted Hartree–Fock orbitals, in x2c-TZVPPall, plus MP2's change on going to x2c-QZVPPall with added diffuse functions. Hf to Hg instead have cc-pwCVTZ-PP and cc-pwCVQZ-PP, with core potentials. The valence is correlated, with any shells just under it, and the rest is frozen. It isn't extrapolated to a complete basis.", "thermal_terms": "An ideal gas at 1 bar, of rigid rotors with PBE0-D3(BJ)'s unscaled harmonic vibrations. The entropy of modes under about 100 cm⁻¹ is damped by Grimme's formula. Only one conformer counts, so entropies and free energies of floppy molecules are rough. All the methods share these terms, and the spin–orbit shift.", "charges_and_bond_orders": "Intrinsic charges and spin populations come from the DFT code's own form of intrinsic atomic orbitals, and bond orders are Wiberg–Mayer indices in similar orbitals.", "spin_orbit_coupling": "Only degenerate radicals' first-order lowering is counted, from their PBE0 orbitals, or for a free atom from the DFT code's built-in PBE atom."}, "check_against_measurements": "This reaction counts as unchecked, as the check had too few cases like it. On 36 measured main-group bond enthalpies (nearly all to H, halogens or alkyls, and none of them to Ga or In), ωB97M-V is off by a mean of 10 kJ/mol (3.1%), and passes the marks that were set beforehand.", "check_of_the_search": "Of 139 random reactions that were searched again, with 2.5 times the effort and other random starts, 0 of 263 species and 2 of 32 saddles came out over 4 kJ/mol lower. The largest fall in a barrier was 41 kJ/mol (13%). The reaction enthalpies moved by a mean of 0.1 kJ/mol (0.04%). That leaves out 1 whose repeat hadn't ended.", "products_less_reactants": {"enthalpy_at_298_K_kJ_per_mol": {"ωB97M-V": 475.7, "PBE0-D3(BJ)": 446.9, "r²SCAN-D4": 435.3, "ωB97M(2)": 473.6, "CCSD(T)": 466.8}, "agreement": "The 5 values agree on its sign. They span 40 kJ/mol, or 8% of ωB97M-V's.", "its_parts_kJ_per_mol": {"ωB97M-V electronic energy": 492.9, "spin–orbit shift": 0.0, "PBE0-D3(BJ) zero-point energy": -24.0, "heating to 298 K": 6.7}, "PBE0-D3(BJ)_entropy_at_298_K_J_per_mol_K": 195, "ωB97M-V_Gibbs_energy_at_1_bar_kJ_per_mol": {"298 K": 417, "500 K": 378, "700 K": 340}, "D3(BJ)_dispersion's_part_of_PBE0's_value_kJ_per_mol": 9.4}, "the_broken_bond_in_PBE0-D3(BJ)": {"ligand": "NH2", "distances_Å": {"Si–N": 1.723}, "bond_order": 0.84, "relaxed_force_constant_N_per_m": 377, "ligand's_intrinsic_charge_e": -0.38, "ligand's_Bader_charge_e": -0.78, "electronic_energy_to_part_the_unrelaxed_fragments_kJ_per_mol": 474, "their_relaxation_afterwards_kJ_per_mol": {"the rest": -6, "the ligand": -4}}, "ceilings_on_the_rate": {"method": "A rough ceiling, as no path was searched: the equilibrium constant, times the rate at which the two products would rejoin if every collision of hard spheres 5 Å across did so, and at most kT/h. A barrier to rejoining, a change of spin or the need to line up makes the real rate lower, perhaps by powers of ten. It's the forward rate alone, in the high-pressure limit, so a small molecule at a reactor's pressure can be far slower, and a surface far faster. The rates aren't checked against measurements, and an error of 10 kJ/mol changes one 8-fold at 300 °C. The methods share their entropies, whose error can be tenfold too, and isn't in the spread.", "200 °C": {"log10_of_the_rate_per_s": {"ωB97M-V": -32.3, "PBE0-D3(BJ)": -29.1, "r²SCAN-D4": -27.9, "ωB97M(2)": -32.1, "CCSD(T)": -31.3}, "spread_across_methods_in_powers_of_ten": 4.5, "in_ωB97M-V": {"set_by": "the products' parting", "ΔH_kJ_per_mol": 475, "log10_of_the_prefactor_of_exp(−ΔH/RT)_per_s": 20.2}}, "300 °C": {"log10_of_the_rate_per_s": {"ωB97M-V": -23.2, "PBE0-D3(BJ)": -20.6, "r²SCAN-D4": -19.5, "ωB97M(2)": -23.0, "CCSD(T)": -22.4}, "spread_across_methods_in_powers_of_ten": 3.7, "in_ωB97M-V": {"set_by": "the products' parting", "ΔH_kJ_per_mol": 475, "log10_of_the_prefactor_of_exp(−ΔH/RT)_per_s": 20.1}}, "400 °C": {"log10_of_the_rate_per_s": {"ωB97M-V": -16.8, "PBE0-D3(BJ)": -14.6, "r²SCAN-D4": -13.7, "ωB97M(2)": -16.7, "CCSD(T)": -16.1}, "spread_across_methods_in_powers_of_ten": 3.1, "in_ωB97M-V": {"set_by": "the products' parting", "ΔH_kJ_per_mol": 474, "log10_of_the_prefactor_of_exp(−ΔH/RT)_per_s": 20.0}}}, "species": [{"species": "Si(NH2)2(NMe2)2", "name": "diaminobis(dimethylamino)silane", "formula": "C4H16N4Si", "spin": "singlet", "starts_relaxed": {"by the learned potential": 32, "by DFT, until clearly higher": 3}, "in_PBE0-D3(BJ)": {"bonds_to_the_centre": [{"ligand": "NH2", "count": 2, "distances_Å": {"Si–N": 1.723}, "bond_order": 0.84, "relaxed_force_constant_N_per_m": 377, "ligand's_intrinsic_charge_e": -0.38}, {"ligand": "NMe2", "count": 2, "distances_Å": {"Si–N": 1.721}, "bond_order": 0.81, "relaxed_force_constant_N_per_m": 408, "ligand's_intrinsic_charge_e": -0.38}], "angles_degrees": {"N–Si–N": [103, 105, 121]}, "centre's_charge_e": {"intrinsic": 1.51, "Bader": 3.15}, "dipole_moment_D": 0.09, "highest_filled_level_eV": -6.0, "orbital_gap_eV": 5.7, "zero_point_energy_kJ_per_mol": 576.5, "entropy_at_298_K_J_per_mol_K": 463, "strongest_harmonic_infrared_bands_[cm⁻¹,km/mol]": [[468, 191], [896, 255], [1027, 245], [2975, 430], [3013, 224]], "atoms_Å": "Si 0.000 0.000 0.000; N -0.525 -0.062 1.640; H -1.481 -0.325 1.813; H 0.080 -0.457 2.341; N -1.293 0.834 -0.774; H -1.655 1.657 -0.320; H -1.275 0.965 -1.772; C 1.971 1.646 1.082; N 1.572 0.696 0.073; C 2.420 0.751 -1.092; H 1.995 2.673 0.688; H 1.281 1.627 1.923; H 2.979 1.421 1.455; H 3.457 0.496 -0.838; H 2.076 0.050 -1.852; H 2.434 1.756 -1.538; C -0.894 -2.103 -1.594; N 0.193 -1.446 -0.914; C 1.305 -2.333 -0.681; H -1.238 -2.994 -1.048; H -1.743 -1.431 -1.703; H -0.586 -2.437 -2.594; H 1.725 -2.697 -1.628; H 2.098 -1.822 -0.135; H 1.006 -3.217 -0.099"}}, {"species": "Si(NH2)(NMe2)2", "name": "amidobis(dimethylamido)silicon", "formula": "C4H14N3Si", "spin": "doublet", "⟨S²⟩_in_ωB97M-V": 0.752, "starts_relaxed": {"by the learned potential": 32, "by DFT, until clearly higher": 1}, "in_PBE0-D3(BJ)": {"bonds_to_the_centre": [{"ligand": "NH2", "count": 1, "distances_Å": {"Si–N": 1.729}, "bond_order": 0.92, "relaxed_force_constant_N_per_m": 308, "ligand's_intrinsic_charge_e": -0.36}, {"ligand": "NMe2", "count": 2, "distances_Å": {"Si–N": 1.727}, "bond_order": 0.9, "relaxed_force_constant_N_per_m": 361, "ligand's_intrinsic_charge_e": -0.34}], "angles_degrees": {"N–Si–N": [109]}, "centre's_charge_e": {"intrinsic": 1.04, "Bader": 2.31}, "centre's_intrinsic_spin_population": 0.68, "dipole_moment_D": 0.74, "highest_filled_level_eV": -4.48, "orbital_gap_eV": 3.29, "zero_point_energy_kJ_per_mol": 502.1, "entropy_at_298_K_J_per_mol_K": 463, "strongest_harmonic_infrared_bands_[cm⁻¹,km/mol]": [[1016, 223], [1240, 120], [1324, 112], [2983, 324], [3019, 177]], "atoms_Å": "Si 0.000 0.000 0.000; N -1.407 -0.181 -0.989; H -1.741 -1.099 -1.230; H -1.537 0.464 -1.753; C 1.025 2.606 0.281; N 0.869 1.406 -0.500; C 1.725 1.358 -1.660; H 2.051 2.721 0.659; H 0.345 2.590 1.132; H 0.797 3.495 -0.321; H 1.594 0.412 -2.190; H 2.786 1.444 -1.390; H 1.494 2.173 -2.358; C 0.512 0.203 2.683; N -0.483 0.208 1.641; C -1.836 0.131 2.129; H 1.516 0.215 2.252; H 0.433 -0.687 3.321; H 0.414 1.084 3.330; H -2.003 -0.775 2.727; H -2.534 0.129 1.294; H -2.067 0.992 2.770"}}, {"species": "NH2", "name": "aminyl radical", "formula": "H2N", "smiles": "[NH2]", "spin": "doublet", "⟨S²⟩_in_ωB97M-V": 0.753}], "run_times": ["search over shapes, conformers and spins, with the learned potential OrbMol-v2, 3 runs (3 to 25 atoms): 13 to 101 s each on 4 vCPUs (AMD EPYC).", "PBE0-D3(BJ) relaxations and vibrations, in the DFT code, 2 runs (22 to 25 atoms): 197 to 289 s each on 8 vCPUs (AMD EPYC).", "single points in four functionals, with PBE0's charges and bond orders, in the DFT code, 2 runs (22 to 25 atoms): 102 to 176 s each on 8 vCPUs (AMD EPYC).", "PBE0-D3(BJ) relaxations and vibrations, in the DFT code (3 atoms): 11 s on 4 vCPUs (AMD EPYC).", "single points in four functionals, with PBE0's charges and bond orders, in the DFT code (3 atoms): 13 s on 4 vCPUs (AMD EPYC).", "CCSD(T) in a triple-zeta basis, and MP2 in a quadruple-zeta one, in the DFT code, 2 runs (22 to 25 atoms): 531 to 1,439 s each on 32 vCPUs (AMD EPYC).", "CCSD(T) in a triple-zeta basis, and MP2 in a quadruple-zeta one, in the DFT code (3 atoms): 6 s on 4 vCPUs (AMD EPYC).", "PBE0-D3(BJ) single points of the two unrelaxed fragments, in the DFT code (22 atoms): 9 s on 8 vCPUs (AMD EPYC)."]}